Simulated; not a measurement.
{"formula": "BaAcSbTe", "space_group": "R3m", "property": "Mössbauer parameters", "of": {"nucleus": "121Sb"}, "method": {"name": "r²SCAN+rVV10", "program": "dft", "known_error": "In our tests its isomer shifts missed 16 measured ones by 0.5 mm/s on average, and its quadrupole couplings missed 83 measured ones of various elements, three of them Sb's, by 10% in the median."}, "notes": ["The parameters are for atoms at rest. Velocities are for the γ ray of 37.13 keV. The coupling is eQVzz, for the ground level's tabulated quadrupole moment Q of −543 mb (Stone, IAEA, INDC(NDS)-0833, 2021).", "The isomer shift is against InSb, from the density at the nucleus by a straight line that is fitted to the measured shifts of 16 sites. In our tests that line put InSb itself at +0.47 mm/s, and not at zero. How well it ranks similar crystals hasn't been tested.", "Spin–orbit coupling is left out, which can move the gradients at and beside Sb and Te. In our tests it moved some heavy elements' by next to nothing, and Bi's in Bi₂Se₃ by over half.", "The remaining notes are on the crystal's structure and ground state.", "Without spin–orbit coupling, a narrow gap in r²SCAN+rVV10 of a compound of Sb, Te, Hg or Tl can be too wide as well as too narrow.", "With spin–orbit coupling a gap in r²SCAN+rVV10 is usually too narrow, so it needn't be nearer the real one than the gap without."], "values": {"sites": {"Sb": {"isomer_shift_mm_per_s": 1.19, "quadrupole_coupling_mm_per_s": -1.05, "Vzz_1e21_V_per_m2": 2.4, "asymmetry": 0, "Vzz_axis": "along c"}}}, "structure": {"cell": {"a": 4.861, "c": 24.104}, "sites": [["Ba", "3a", 0, 0, 0], ["Ac", "3a", 0, 0, 0.4931], ["Sb", "3a", 0, 0, 0.7527], ["Te", "3a", 0, 0, 0.2429]], "relaxed_in": "r²SCAN+rVV10", "starting_structure": "a calculated one from the Alexandria database"}, "ground_state": {"method": "r²SCAN+rVV10", "program": "dft", "energy_above_hull_meV_per_atom": 59, "magnetic_order": "none"}, "notes_on_the_results": {"notes": ["By Löwdin's projections, Sb's valence shell holds 1.49 s and 3.93 p electrons, of which the p orbital along the axis of Vzz holds 1.31 electrons, and the two across it 1.31 each on average. These counts move charge from anions to cations, so they compare only between sites with like neighbours, and to about 0.03 electron. In our tests an imbalance of under 0.2 electron followed the gradient poorly. In a few test crystals an s electron was worth about −19 mm/s of shift, and a p electron +1."]}, "run_times": {"this_property": ["r²SCAN+rVV10 single point with electric field gradients (4 atoms, 256 k-points): 21 s on 4 vCPUs (Intel Xeon).", "r²SCAN+rVV10 single point (4 atoms, 256 k-points): 31 s on 4 vCPUs (Intel Xeon).", "Together these used 3.5 vCPU-minutes."]}}